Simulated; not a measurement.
{"formula": "ZrMn2Si2", "space_group": "I4/mmm", "property": "orbital make-up of the electronic states", "method": {"name": "r²SCAN, with Löwdin's projections of the states", "program": "our DFT code", "known_error": "In our tests on 61 crystals, our DFT code and VASP agreed within 0.05 eV on a centre and 1 point on a share nine times in ten, but another choice of orbitals often changes a share by 10 to 60% of itself, and typically moves a centre by 0.1 eV, or by 0.3 for an early metal's d and 0.7 for a metal's p."}, "notes": ["Our DFT code projects the states on free atoms' orbitals, made orthogonal by Löwdin's method, and our own script averages over energy, so counts and shares are approximate.", "A shell's centre is the mean energy of the middle 80% of its filled states, over all its element's atoms, and its marks are the means around their 10% and 90% points. Its count includes its share of the bonds, so a formally empty shell has one too.", "Energies are from the Fermi level, and states are counted down to −12 eV, or −17 for Zr 4d and Si 3p. A shell may have gaps between its marks, so its centre is a mean and needn't be a level. Weight in a distant band can pull a mark far out, and the centre too.", "Densities of states are of both spins, and are converged to about 5%, except beside narrow peaks and in dips. Those at the Fermi level are averaged over about 0.1 eV, so beside a steep edge they take in its tail.", "The rest of the states lies in shells that aren't named, such as most elements' outer s, or in no orbital, as between the atoms. Most metals' empty p shells aren't projected on, so their neighbours' counts and shares take in part of that weight.", "The remaining notes are on the crystal's structure and ground state.", "r²SCAN can give a metal moments that are too large, or that the real one lacks, and can choose the wrong order."], "structure": {"cell": {"a": 3.725, "c": 10.435}, "sites": [["Zr", "2a", 0, 0, 0], ["Mn", "4d", 0, 0.5, 0.25], ["Si", "4e", 0, 0, 0.3883]], "relaxed_in": "r²SCAN", "starting_structure": "a calculated one from the Open Quantum Materials Database"}, "values": {"filled_shells": {"Zr 4d": {"electrons_per_atom": 3.2, "centre_eV": -2.53, "lower_mark_eV": -6.9, "upper_mark_eV": -0.5}, "Mn 3d": {"electrons_per_atom": 5.9, "centre_eV": -2.2, "lower_mark_eV": -4.3, "upper_mark_eV": -0.7}, "Si 3p": {"electrons_per_atom": 3.1, "centre_eV": -3.81, "lower_mark_eV": -6.7, "upper_mark_eV": -1.5}}, "states_at_the_fermi_level_per_eV_per_atom": 0.41, "mean_states_per_eV_per_atom_in_ranges_from_the_fermi_level": {"−1.5 to 0 eV": 0.78, "−0.3 to 0 eV": 0.44, "0 to 0.3 eV": 0.34, "0 to 1.5 eV": 0.52}, "shares_at_the_fermi_level_percent": {"Mn 3d": 58, "Zr 4d": 24, "Si 3p": 9, "the rest": 9}, "states_at_the_fermi_level_per_eV_per_atom_of_its_element": {"Zr 4d": 0.5, "Mn 3d": 0.6, "Si 3p": 0.097}}, "ground_state": {"method": "r²SCAN", "program": "our DFT code", "energy_above_hull_meV_per_atom": 0, "magnetic_order": "ferromagnetic"}, "notes_on_the_results": {"notes": ["Within 1.5 eV of the Fermi level the density of states, per eV and atom and averaged over about 0.1 eV, is highest (1.25) at −1.40 eV. Within 1.5 eV of the Fermi level it is lowest (0.32) at +0.20 eV."]}, "run_times": {"this_property": ["Our DFT code, r²SCAN single point with density of states (5 atoms, 10×10×10 k-mesh, 19×19×19 k-mesh for the density of states, spin-polarised): 28 s on 16 vCPUs (AMD EPYC)."]}}